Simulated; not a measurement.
{"formula": "KSmSe2", "space_group": "R-3m", "property": "phonon spectrum", "method": {"name": "harmonic phonons by finite displacements in r²SCAN+rVV10", "program": "Our DFT code for the forces and phonopy 4.13 for the interpolation, with our own scripts for the force constants and sums", "known_error": "In our tests of r²SCAN on insulators without moments, the highest optical frequency at Γ, without any longitudinal shift, was typically 1.3% from the measured one (91 crystals) and the entropy at 298 K 1.2% (62), with nine in ten within about 6 and 4%, but one soft polar mode was 30% too low."}, "notes": ["The force constants are from frozen waves at 8 distinct wavevectors, on a superlattice that is at least 17 Å across.", "The LO–TO splitting is from Born charges and ε∞ found by perturbation theory in our DFT code with r²SCAN.", "The optical frequencies at Γ are without the shift of the longitudinal modes.", "The sums over the modes are given whether or not the crystal survives to each temperature, and leave out anharmonicity and thermal expansion.", "The sums also lack the part of the 4f electrons that are held in the core.", "An instability between the calculated wavevectors could be missed, as could a weak one to a uniform strain.", "The Debye temperature is that of a Debye spectrum with the same mean frequency, and can lie far from the usual one, which rests on the sound waves.", "The dispersion's lines are in the reciprocal axes of the conventional cell, and run from Γ up to the wave that doubles the primitive cell. A point with * is interpolated, which is least sure for the lowest branches, and can make a real mode imaginary. At ζ = 0 the longitudinal modes have their shift for that direction.", "Wavevectors q are in the reciprocal axes of the conventional cell.", "Our tests of these vibrations against measurement had no crystal with a partly filled 4f shell in the core.", "The remaining notes are on the crystal's structure and ground state.", "Sm is calculated as trivalent, with its 4f electrons held in the core, so their moment and levels are left out. Its PAW file is pslibrary's, regenerated with an added f projector that was set by agreement with VASP.", "Sm's empty 4f level may really lie below the conduction band, and narrow the gap.", "The gap in r²SCAN+rVV10 is usually too narrow, unless a real 4f level lies inside it."], "values": {"has_imaginary_modes": false, "highest_frequency_cm-1": 208, "optical_frequencies_at_gamma_cm-1": [99, 99, 130, 130, 131, 131, 151, 162, 178], "highest_longitudinal_frequency_at_gamma_cm-1": 208, "frequencies_at_zone_boundary_cm-1": {"q = (0, 0, 3/2)": [36, 36, 57, 89, 89, 123, 123, 127, 140, 140, 196, 200], "q = (0, 1/2, 1)": [62, 67, 96, 101, 121, 128, 132, 139, 150, 156, 164, 170], "q = (1/2, 0, 1/2)": [71, 72, 95, 110, 121, 126, 129, 139, 145, 149, 168, 171]}, "dispersion_cm-1": {"(ζ, 0, 0)": {"ζ = 0": [0, 0, 0, 99, 101, 130, 130, 131, 151, 162, 178, 206], "ζ = 3/8*": [67, 67, 95, 100, 122, 125, 128, 140, 140, 154, 162, 184], "ζ = 3/4": [42, 48, 75, 100, 121, 128, 137, 141, 144, 158, 164, 178], "ζ = 9/8*": [38, 43, 55, 90, 101, 124, 132, 136, 139, 150, 182, 197], "ζ = 3/2": [62, 67, 96, 101, 121, 128, 132, 139, 150, 156, 164, 170]}, "(ζ, ζ, 0)": {"ζ = 0": [0, 0, 0, 99, 101, 130, 130, 131, 151, 162, 178, 206], "ζ = 1/6*": [50, 64, 88, 103, 110, 126, 133, 135, 153, 156, 159, 188], "ζ = 1/4": [65, 81, 94, 112, 126, 130, 130, 141, 147, 157, 158, 169], "ζ = 1/3*": [71, 96, 97, 114, 126, 126, 136, 139, 146, 155, 159, 163], "ζ = 1/2": [62, 67, 96, 101, 121, 128, 132, 139, 150, 156, 164, 170]}, "(0, 0, ζ)": {"ζ = 0": [0, 0, 0, 99, 99, 130, 130, 131, 131, 162, 170, 208], "ζ = 3/8*": [13, 13, 19, 98, 98, 127, 127, 134, 134, 154, 177, 207], "ζ = 3/4*": [24, 24, 37, 95, 95, 125, 125, 137, 137, 142, 185, 205], "ζ = 9/8*": [33, 33, 52, 91, 91, 124, 124, 132, 139, 139, 192, 203], "ζ = 3/2": [36, 36, 57, 89, 89, 123, 123, 127, 140, 140, 196, 200]}}, "density_of_states": {"bin_width_cm-1": 20, "percent_of_modes": [0, 2, 6, 10, 11, 10, 25, 24, 9, 4, 0]}, "mean_frequency_cm-1": 123, "mean_frequency_by_element_cm-1": {"K": 124, "Sm": 105, "Se": 130}, "debye_temperature_of_the_mean_frequency_K": 235, "widest_gap_cm-1": 0, "zero_point_energy_meV_per_atom": 22.8, "vibrational_free_energy_meV_per_atom": {"50 K": 22, "100 K": 17, "200 K": -8, "298 K": -44, "600 K": -199, "1000 K": -464}, "vibrational_entropy_J_per_K_mol_atoms": {"50 K": 5.1, "100 K": 15.6, "200 K": 30.5, "298 K": 40.0, "600 K": 57.1, "1000 K": 69.8}, "isochoric_heat_capacity_J_per_K_mol_atoms": {"50 K": 10.3, "100 K": 19.2, "200 K": 23.3, "298 K": 24.2, "600 K": 24.7, "1000 K": 24.9}, "isochoric_specific_heat_at_298_K_J_per_g_K": 0.278, "mean_on_site_force_constant_N_per_m": {"K": 37, "Sm": 116, "Se": 85}, "rms_displacement_along_one_axis_at_298_K_Å": {"K": 0.126, "Sm": 0.093, "Se": 0.097}, "rms_displacement_along_one_axis_at_0_K_Å": {"K": 0.061, "Sm": 0.036, "Se": 0.043}, "rms_displacement_by_axis_at_298_K_Å": {"K": {"c": 0.116, "perpendicular to c": 0.131}, "Sm": {"c": 0.103, "perpendicular to c": 0.088}, "Se": {"c": 0.098, "perpendicular to c": 0.096}}}, "structure": {"cell": {"a": 4.254, "c": 22.691}, "sites": [["K", "3a", 0, 0, 0], ["Sm", "3b", 0, 0, 0.5], ["Se", "6c", 0, 0, 0.2373]], "relaxed_in": "r²SCAN+rVV10", "starting_structure": "a calculated one from the Materials Project"}, "ground_state": {"method": "r²SCAN+rVV10", "program": "our DFT code", "energy_above_hull_meV_per_atom": 0, "magnetic_order_without_4f_moments": "none"}, "notes_on_the_results": {"notes": ["The zone's boundary is listed only where a wave doubles the cell. The softest mode there has 58% of its kinetic energy on Sm and 42% on Se, and moves the atoms mostly perpendicular to c. Sm moves furthest.", "The spectrum has no gap wider than 6 cm⁻¹."]}, "run_times": {"this_property": ["Our DFT code, r²SCAN+rVV10 single point, 7 runs (4 atoms, 256 k-points): 10 to 30 s each on 4 vCPUs (AMD EPYC), summing to 2.8 min.", "Our DFT code, r²SCAN+rVV10 single point, 27 runs: from 11 s (8 atoms, 128 k-points) to 38 s (16 atoms, 64 k-points) on 16 vCPUs (AMD EPYC), summing to 9.5 min.", "Our DFT code, r²SCAN DFPT permittivity and Born charges with their ground state (4 atoms, 196 k-points, 256-point k-mesh for the field's response in a reduced basis, 672-point k-mesh for the sum of the electric susceptibility): 3.0 min on 4 vCPUs (AMD EPYC).", "phonopy, phonon spectrum and thermal properties from given force constants (4 atoms): 2 s on 4 vCPUs (AMD EPYC).", "phonopy, phonon density of states from given force constants (4 atoms): 2 s on 4 vCPUs (AMD EPYC).", "phonopy, phonon dispersion from given force constants (4 atoms): 2 s on 4 vCPUs (AMD EPYC).", "Together these used 2.9 vCPU-hours."]}}